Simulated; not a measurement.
{"formula": "KCaCl3", "space_group": "Pm-3m", "property": "Bader charges", "method": {"name": "r²SCAN+rVV10, with Bader's analysis of the density", "program": "our DFT code", "known_error": "In our tests on over 100 crystals, our DFT code's and VASP's mean charges of an element differed by 0.01 e in the median, and by about 0.3 e at most, in perchlorates, where our DFT code's match a calculation with all the electrons."}, "notes": ["A Bader charge is not an oxidation state: in a salt it's usually smaller, and in an alloy it also counts how the atoms share the space.", "Our own script averages the atoms' charges, and gives any maximum of the density on a bond between two like atoms of a non-metal or metalloid to those atoms.", "The remaining notes are on the crystal's structure and ground state.", "The gap of a halide in r²SCAN+rVV10 is typically 25 to 35% too narrow, by our tests."], "values": {"mean_charges_e": {"K": 0.92, "Ca": 1.58, "Cl": -0.83}, "mean_basin_volumes_Å3": {"K": 26.3, "Ca": 12.3, "Cl": 36.9}}, "structure": {"cell": {"a": 5.315}, "sites": [["K", "1a", 0, 0, 0], ["Ca", "1b", 0.5, 0.5, 0.5], ["Cl", "3c", 0, 0.5, 0.5]], "relaxed_in": "r²SCAN+rVV10", "starting_structure": "a calculated one from the Materials Cloud three-dimensional crystals database, as copied in the data set Massive Atomic Diversity"}, "ground_state": {"method": "r²SCAN+rVV10", "program": "our DFT code", "energy_above_hull_meV_per_atom": 67, "magnetic_order": "none"}, "notes_on_the_results": {"notes": ["The remaining notes are on the crystal's structure and ground state.", "The crystal lies 67 meV per atom above another structure of this formula, one built by analogy with a form of KCaBr₃, in space group Cmcm."]}, "run_times": {"this_property": ["Our DFT code, r²SCAN+rVV10 single point with Bader charges (5 atoms, 256 k-points): 4 s on 4 vCPUs (AMD EPYC)."]}}